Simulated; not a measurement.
{"formula": "Ni16GeP5", "space_group": "P-1", "property": "Bader charges", "method": {"name": "r²SCAN, with Bader's analysis of the density", "program": "our DFT code", "known_error": "In our tests on over 100 crystals, our DFT code's and VASP's mean charges of an element differed by 0.01 e in the median, and by about 0.3 e at most, in perchlorates, where our DFT code's match a calculation with all the electrons."}, "notes": ["Sites are numbered by element in the order of the structure's list, and are given only where an element's atoms differ by 0.05 e or more.", "A Bader charge is not an oxidation state: in a salt it's usually smaller, and in an alloy it also counts how the atoms share the space.", "Our own script averages the atoms' charges, and gives any maximum of the density on a bond between two like atoms of a non-metal or metalloid to those atoms.", "Electrons between the atoms, as in an electride, count as an atom's unless the density has a maximum there."], "structure": {"cell": {"a": 6.52, "b": 6.643, "c": 6.7, "alpha": 98.89, "beta": 102.54, "gamma": 119.28}, "sites": [["Ni", "2i", 0.009, 0.6994, 0.1677], ["Ni", "2i", 0.0388, 0.6994, 0.8017], ["Ni", "2i", 0.1726, 0.1281, 0.4044], ["Ni", "2i", 0.2071, 0.5127, 0.6005], ["Ni", "2i", 0.2803, 0.1345, 0.8016], ["Ni", "2i", 0.393, 0.421, 0.1482], ["Ni", "2i", 0.4124, 0.7704, 0.39], ["Ni", "2i", 0.4357, 0.0509, 0.1615], ["Ge", "1a", 0, 0, 0], ["P", "1h", 0.5, 0.5, 0.5], ["P", "2i", 0.1713, 0.8338, 0.5316], ["P", "2i", 0.3305, 0.6691, 0.9955]], "relaxed_in": "r²SCAN", "starting_structure": "a calculated one from the Materials Project"}, "values": {"mean_charges_e": {"Ni": 0.11, "Ge": 0.08, "P": -0.36}, "charges_of_unlike_sites_e": {"Ni1": 0.09, "Ni2": 0.09, "Ni3": 0.1, "Ni4": 0.13, "Ni5": 0.03, "Ni6": 0.1, "Ni7": 0.13, "Ni8": 0.2, "P1": -0.3, "P2": -0.37, "P3": -0.39}, "mean_basin_volumes_Å3": {"Ni": 10.1, "Ge": 12.4, "P": 12.2}}, "ground_state": {"method": "r²SCAN", "program": "our DFT code", "energy_above_hull_meV_per_atom": 0, "magnetic_order": "none"}, "run_times": {"this_property": ["Our DFT code, r²SCAN single point with Bader charges (22 atoms, 448 k-points): 2.9 min on 16 vCPUs (Intel Xeon)."]}}